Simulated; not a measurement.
{"material": "amorphous Ga₂O₃", "defect": "interstitial H", "method": "These results are calculated by density functional theory, in the hybrid HSE06 unless a key names another functional. The film is modelled by 6 periodic cells, with no surface, which were chosen from 8 for a low energy and a wide gap. First the learned potential PET-MAD-S 1.6 quenched them from the melt at about 50 K/ps, with springs to keep hot anions from pairing. r²SCAN then aged each by keeping whichever of over 100 local disturbances lowered it, and r²SCAN+rVV10 relaxed it to zero stress. Plain r²SCAN then relaxed its atoms once more. Each site is a random hollow of a cell. The film only relaxes about the defect, and isn't melted or annealed with it, so an impurity that was there during growth may be bonded otherwise. The search can move the defect by a bond or more, and to another place at each charge. Our plane-wave PAW DFT code relaxed each charge at fixed volume and spin, first in r²SCAN (500 eV) from distorted starts and from the neighbouring charges' structures, and then in HSE06 (450 eV) from the best of those, at the k-point (¼, ¼, ¼), with Γ too for the band edges. Spin–orbit coupling and zero-point motion are left out. Charged cells have Kumagai and Oba's correction, and vertical levels that of Gake et al., both in our own code, with the film's dielectric constants from perturbation theory in r²SCAN, at Γ in one to three of its cells.", "known_error": "In our tests, mostly on vacancies, H and main-group guests in oxides and nitrides, a site's thermodynamic level in HSE06 moved by 0.05 eV in VASP at the same structures (root mean square), by 0.2 in a cell four times as large, and by 0.2 with 60% more starts, which moved a mean of six sites by 0.1. Most hardly moved, and a few by 1 eV or more. Those starts moved HSE06's vertical levels by 0.4 eV, and formation energies in both HSE06 and r²SCAN by 0.2, apart from two sites in Si₃N₄. Where we compared them, HSE06's gaps of such cells lay from about 1.5 eV under measured ones (SiO₂ and AlN) to about 1 over (Nb₂O₅), so whether a level near an edge is in a real film's gap isn't settled.", "check_against_measurements": "In HSE06, eleven vertical levels in amorphous oxides were 0.9 eV from measured absorption, photoemission and detrapping energies (root mean square), which misses our bar of 0.6, though an absorption also has the attraction that these leave out. The error in a change was 1.2 eV, against 2.1 for predicting none. HSE06's thermodynamic levels in two silicate glasses failed against redox potentials in melts: under 80% of pairs were in order, and changes were worse than predicting none. A melt compensates each charge and these cells don't, and the errors follow the defect's charge, by about 1 eV for each unit.", "definitions": "A level is the Fermi level at which two relaxed charges are equal in energy, whatever barrier lies between them. A vertical level keeps the atoms of its first charge, and has no attraction between electron and hole. Each method's edges are its own highest filled and lowest empty levels of the same cell with nothing added. They can be tail states, and they and the film's own traps can lie on the miscoordinated atoms that a fast quench leaves. U is the level at which a charge gains an electron less that at which it loses one. It is given only at sites where every carrier is on or beside the defect, so its mean needn't be the difference of the mean levels. A carrier counts as spread if under about half of it lies in a sphere of 15 atoms' volume. So small a cell can't hold a shallow, hydrogen-like state. A state with no unpaired electron is spin-restricted. Each method has its own state of each charge, which is the lowest that it found, except that one with a spread carrier has to be 0.7 eV lower to count, and one with a carrier trapped elsewhere 0.5 eV. Charges that weren't tried can be lower, as the film itself can trap further carriers. A bond is any contact within 0.45 Å of the covalent radii's sum that no third atom bridges at over 80°. Formation energies have the Fermi level at the method's own valence edge, and exchange atoms with H₂ molecules. They leave out what the glass itself gained, where undoing the defect shows a gain. An atom's spin or share is that in its Voronoi cell.", "charges_tried": ["+1", "0", "−1"], "site": "3 of 6", "place_angstrom": [4.08, 4.54, 10.3], "the_host_cells_atoms_by_number_of_bonds_in_r2scan": {"Ga": {"4": 22, "5": 18, "6": 2}, "O": {"2": 3, "3": 56, "4": 4}}, "structure_before_relaxing_made_from_the_r2scan_host": {"lattice_angstrom": [[10.806, -0.07, -0.035], [-0.07, 10.583, -0.112], [-0.035, -0.112, 10.745]], "positions_angstrom": {"Ga1": [9.25, 9.66, 7.67], "Ga2": [9.23, 6.94, 7.1], "Ga3": [9.33, 4.71, 9.43], "Ga4": [7.07, 9.95, 10.01], "Ga5": [5.19, 6.93, 9.35], "Ga6": [2.98, 9.05, 2.95], "Ga7": [3.52, 6.32, 3.69], "Ga8": [4.7, 2.98, 5.58], "Ga9": [5.3, 7.41, 1.64], "Ga10": [4.58, 8.32, 5.96], "Ga11": [6.98, 2.64, 0.25], "Ga12": [6.96, 1.22, 7.16], "Ga13": [1.47, 4.55, 2.58], "Ga14": [0.19, 9.32, 2.29], "Ga15": [6.44, 6.15, 4.71], "Ga16": [2.56, 6.43, 0.53], "Ga17": [10.35, 1.29, 6.19], "Ga18": [8.07, 5.56, 0.99], "Ga19": [10.37, 1.89, 3.12], "Ga20": [6.03, 4.12, 8.46], "Ga21": [1.74, 10.31, -0.12], "Ga22": [2.32, 7.9, 8.3], "Ga23": [1.24, 3.4, 8.19], "Ga24": [3.61, 5.46, 6.91], "Ga25": [7.68, 8.98, 5.11], "Ga26": [8.5, 3.92, 6.48], "Ga27": [1.06, 5.81, 5.72], "Ga28": [9.66, 6.29, 3.71], "Ga29": [7.96, 0.65, 2.39], "Ga30": [4.7, 3.48, 2.39], "Ga31": [4.65, 10.1, 8.8], "Ga32": [5.39, 0.29, 4.36], "Ga33": [8.11, 8.37, 2.28], "Ga34": [7.47, 3.68, 3.42], "Ga35": [2.36, 1.11, 4.75], "Ga36": [1.15, 9.05, 5.66], "Ga37": [2.24, 0.47, 7.78], "Ga38": [9.81, 0.41, 0.25], "Ga39": [1.0, 3.13, 0.18], "Ga40": [4.85, 0.37, 1.41], "Ga41": [10.54, 7.56, 10.1], "Ga42": [3.93, 2.06, 10.05], "O43": [7.3, 3.02, 7.6], "O44": [4.03, 2.16, 1.29], "O45": [7.8, 7.31, 4.15], "O46": [8.97, 5.25, 7.72], "O47": [2.43, 10.4, 5.97], "O48": [5.88, 9.41, 5.22], "O49": [7.6, 4.71, 5.08], "O50": [1.52, 7.55, 6.65], "O51": [6.42, -0.01, 8.35], "O52": [4.71, 4.01, 7.12], "O53": [0.65, 1.14, 10.65], "O54": [0.64, 2.98, 2.08], "O55": [6.47, 5.82, 8.82], "O56": [2.88, 5.59, 5.24], "O57": [3.67, 0.01, 10.57], "O58": [6.49, 3.72, 1.75], "O59": [2.41, 3.07, 9.69], "O60": [0.94, 1.73, 7.51], "O61": [1.57, 7.26, 9.98], "O62": [0.52, 1.32, 4.57], "O63": [8.13, 8.39, 6.76], "O64": [10.63, 9.95, 6.46], "O65": [3.3, 4.61, 2.74], "O66": [6.13, 0.89, 2.8], "O67": [9.85, 7.72, 2.46], "O68": [3.65, 0.28, 3.68], "O69": [5.66, 8.67, 9.78], "O70": [8.1, 9.8, 3.56], "O71": [9.49, 6.14, 10.61], "O72": [8.54, 1.73, 0.84], "O73": [4.73, 9.13, 1.98], "O74": [5.32, 6.62, 6.1], "O75": [4.41, 6.54, 0.26], "O76": [7.93, 4.1, 10.45], "O77": [6.15, 0.88, 0.12], "O78": [3.61, 6.48, 8.43], "O79": [10.01, 7.96, 8.4], "O80": [10.68, 3.52, 9.43], "O81": [7.88, 9.71, 0.99], "O82": [1.64, 4.89, 7.27], "O83": [8.57, 0.55, 6.6], "O84": [5.33, 6.34, 3.2], "O85": [2.98, 2.71, 5.21], "O86": [10.66, 9.24, 0.26], "O87": [1.43, 5.0, 0.78], "O88": [1.9, 9.82, 1.63], "O89": [10.09, 0.29, 2.22], "O90": [3.86, 1.15, 8.33], "O91": [1.13, 9.03, 3.87], "O92": [0.55, 5.44, 3.86], "O93": [7.11, 7.12, 1.27], "O94": [5.56, 3.56, 4.05], "O95": [5.72, 1.45, 5.79], "O96": [3.53, 8.1, 4.49], "O97": [8.68, 5.05, 2.66], "O98": [2.68, 7.2, 2.23], "O99": [8.57, 2.17, 3.53], "O100": [9.99, 3.09, 6.06], "O101": [3.92, 8.87, 7.59], "O102": [8.78, 10.36, 9.31], "O103": [1.69, 9.66, 8.81], "O104": [5.48, 3.07, 9.85], "O105": [10.1, 6.5, 5.55], "H106": [4.08, 4.54, 10.3]}}, "gap_in_hse06_ev": 3.79, "gap_in_r2scan_ev": 2.62, "levels": [{"charges": "+1/0", "above_valence_edge_in_hse06_ev": null, "below_conduction_edge_in_hse06_ev": null, "notes_on_hse06": ["Here there is no value, as a carrier is spread over the cell at charge 0."]}, {"charges": "0/−1", "above_valence_edge_in_hse06_ev": null, "below_conduction_edge_in_hse06_ev": null, "notes_on_hse06": ["Here there is no value, as a carrier is spread over the cell at charge 0."]}, {"charges": "+1/−1", "above_valence_edge_in_hse06_ev": 4.02, "below_conduction_edge_in_hse06_ev": -0.23, "above_valence_edge_in_r2scan_ev": 3.11, "notes_on_hse06": ["Here it lies above the conduction edge, so charge −1 is at best metastable."]}], "vertical_levels": [{"from_charge": "−1", "to_charge": "0", "above_valence_edge_in_hse06_ev": 0.19, "below_conduction_edge_in_hse06_ev": 3.6}], "states_in_hse06": [{"charge": "+1", "unpaired_electrons": 0, "carriers": "on or beside the defect", "lowest_of_the_charges_tried_at_fermi_levels": "throughout the gap", "formation_energy_in_hse06_ev": -3.71, "formation_energy_in_r2scan_ev": -2.85, "correction_included_in_hse06_ev": 0.21, "bonds_of_the_added_H": "O at 1.02 Å", "other_minima": [{"uncorrected_energy_over_this_in_hse06_ev": 0.08, "unpaired_electrons": 0}], "unpaired_electrons_tried_in_either_method": [0], "starts": {"HSE06": 2, "r²SCAN": 21}, "largest_force_ev_per_angstrom": 0.036, "relaxed_positions_of_atoms_that_moved_over_0.15_angstrom": {"Ga1": [9.31, 9.51, 7.76], "Ga15": [6.65, 6.25, 4.62], "Ga17": [10.23, 1.11, 6.11], "Ga23": [0.54, 3.29, 7.83], "Ga24": [3.21, 5.1, 7.18], "Ga25": [7.8, 9.24, 5.21], "O45": [7.96, 7.43, 4.15], "O55": [6.27, 5.87, 8.46], "O56": [2.94, 5.61, 5.41], "O60": [0.77, 1.54, 7.52], "O64": [10.46, 9.82, 6.34], "O74": [5.67, 6.76, 6.11], "O76": [7.78, 4.22, 10.42], "O82": [1.36, 4.79, 7.2], "O83": [8.41, 0.43, 6.35], "O98": [2.88, 7.16, 2.26], "O100": [9.93, 2.97, 6.44], "H106": [5.97, 6.41, 7.02]}}, {"charge": "0", "unpaired_electrons": 1, "carriers": "some spread over the cell", "bonds_of_the_added_H": "O at 1.01 Å", "atoms_with_most_spin": [{"atom": "Ga26", "spin": 0.02, "from_the_added_atom_angstrom": 3.5, "bonds": "O at 1.80, O at 1.83, O at 1.86, O at 1.86 Å"}], "other_minima": [{"uncorrected_energy_over_this_in_hse06_ev": 0.08, "unpaired_electrons": 1}, {"uncorrected_energy_over_this_in_hse06_ev": 2.02, "unpaired_electrons": 1, "carriers": "on or beside the defect"}], "unpaired_electrons_tried_in_either_method": [1], "starts": {"HSE06": 3, "r²SCAN": 28}, "largest_force_ev_per_angstrom": 0.025, "relaxed_positions_of_atoms_that_moved_over_0.15_angstrom": {"Ga1": [9.31, 9.51, 7.76], "Ga15": [6.65, 6.25, 4.62], "Ga17": [10.23, 1.11, 6.11], "Ga23": [0.55, 3.29, 7.83], "Ga24": [3.21, 5.1, 7.18], "Ga25": [7.8, 9.25, 5.21], "O45": [7.96, 7.44, 4.15], "O55": [6.28, 5.87, 8.46], "O56": [2.94, 5.61, 5.41], "O60": [0.78, 1.53, 7.52], "O64": [10.46, 9.81, 6.33], "O74": [5.67, 6.77, 6.12], "O76": [7.78, 4.22, 10.42], "O82": [1.36, 4.79, 7.21], "O83": [8.41, 0.43, 6.35], "O98": [2.87, 7.16, 2.26], "O100": [9.94, 2.97, 6.44], "H106": [5.98, 6.42, 7.02]}}, {"charge": "−1", "unpaired_electrons": 0, "formation_energy_in_hse06_ev": 4.32, "formation_energy_in_r2scan_ev": 3.38, "correction_included_in_hse06_ev": 0.1, "bonds_of_the_added_H": "Ga at 1.55 Å", "unpaired_electrons_tried_in_either_method": [0], "starts": {"HSE06": 1, "r²SCAN": 20}, "largest_force_ev_per_angstrom": 0.031, "relaxed_positions_of_atoms_that_moved_over_0.15_angstrom": {"Ga8": [4.81, 3.13, 5.51], "Ga15": [6.39, 5.94, 4.6], "Ga23": [0.89, 3.34, 8.02], "Ga24": [3.35, 5.23, 7.06], "Ga25": [7.53, 8.82, 5.03], "Ga26": [8.66, 3.98, 6.47], "Ga28": [9.49, 6.15, 3.8], "Ga30": [4.51, 3.8, 1.74], "Ga42": [3.91, 2.25, 9.89], "O43": [7.31, 3.14, 7.43], "O44": [3.94, 2.11, 1.04], "O45": [7.71, 7.21, 4.06], "O49": [8.21, 4.82, 4.93], "O57": [3.75, -0.32, 10.57], "O58": [6.39, 3.49, 1.84], "O59": [2.33, 3.13, 9.52], "O60": [0.95, 1.59, 7.58], "O62": [0.56, 1.47, 4.61], "O65": [3.26, 4.41, 3.01], "O69": [5.86, 8.69, 9.63], "O74": [5.57, 6.68, 6.04], "O75": [4.31, 6.96, 0.15], "O82": [1.49, 4.88, 7.26], "O83": [8.63, 0.69, 6.64], "O85": [3.09, 2.71, 5.35], "O92": [0.46, 5.34, 3.93], "O94": [5.9, 4.1, 4.38], "O95": [5.8, 1.56, 5.63], "O97": [8.63, 5.02, 2.51], "O100": [10.21, 3.11, 6.53], "O104": [5.59, 3.01, 9.72], "O105": [10.15, 6.69, 5.53], "H106": [4.29, 4.63, 11.27]}}]}